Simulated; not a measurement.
{"formula": "Ta3Rh3Pd2", "space_group": "Pmmm", "property": "optical response and colour of a metal", "method": {"name": "r²SCAN", "program": "dft", "known_error": "In our tests on 21 metals, its reflectance near 633 nm missed the measured one by 4 percentage points in the median, but by 19 to 28 in copper, TiN and AuAl₂, and in an earlier test by 38 in VN."}, "notes": ["The spectrum is that of independent particles, without local fields or spin–orbit coupling. The free electrons' damping isn't calculated, but taken as 0.1 eV. The transitions between bands are smeared by 0.1 eV, and their lifetimes, which would smooth peaks and dips, are left out.", "A reflectance is a flat surface's at normal incidence, and the colour is that of its mirror reflection in daylight. They and ε are means over polarisations. The film is free-standing and has that mean ε, and the sunlight is AM1.5G. The sphere is far smaller than the wavelength, and a value for a range is a mean over photon energy.", "The lowest plasmon is taken as the first energy at which ε₁ rises through zero with an ε₂ under 2, or under 5 if that zero is sharp. The strongest peak of energy loss can lie far higher. Over 8 eV ε₁ often grazes zero, so the plasmon can be many eV wide, and another zero could have counted. Its energy hasn't been tested against measurement."], "values": {"unscreened_plasma_energy_of_free_electrons_eV": 4.44, "least_unscreened_plasma_energy_over_polarisations_eV": 3.53, "polarisation_of_plasmon_and_onset": "along b", "lowest_plasmon_eV": 10.04, "interband_onset_eV": null, "reflectance_percent": {"450 nm": 59, "550 nm": 62, "633 nm": 61, "650 nm": 62}, "permittivity_at_633_nm": {"ε1": 0.34, "ε2": 34}, "interband_ε2": {"0.5 eV": 74, "0.75 eV": 48, "1 eV": 35, "1.25 eV": 39, "1.5 eV": 41, "2 eV": 33, "3 eV": 20, "5 eV": 13}, "colour_CIELAB": {"L*": 83, "a*": -1, "b*": 3, "C*": 3}, "sunlight_absorbed_by_an_opaque_piece_percent": 37, "daylight_through_a_10_nm_film_percent": 13, "width_of_hyperbolic_range_eV": 0.0, "absorption_of_a_small_sphere_in_water_um2_per_um3": {"400 to 700 nm": 10, "700 to 1350 nm": 3.5}, "mean_interband_ε2_from_800_to_2500_nm": 44}, "structure": {"cell": {"a": 3.94, "b": 3.945, "c": 7.864}, "sites": [["Ta", "1a", 0, 0, 0], ["Ta", "2r", 0, 0.5, 0.2654], ["Rh", "1c", 0, 0, 0.5], ["Rh", "1f", 0.5, 0.5, 0], ["Rh", "1h", 0.5, 0.5, 0.5], ["Pd", "2s", 0.5, 0, 0.2534]], "relaxed_in": "r²SCAN", "starting_structure": "a calculated one from the Alexandria database"}, "ground_state": {"method": "r²SCAN", "program": "dft", "energy_above_hull_meV_per_atom": 87, "magnetic_order": "none"}, "notes_on_the_results": {"notes": ["The free electrons' plasma energy is 4.44 eV (4.7 along a, 4.9 along b and 3.5 along c). The plasmon is given for light polarised along b, where the crystal conducts best. That polarisation's ε₁ first rises through zero at 0.98 eV, but with an ε₂ of 40 that is too damped to count as a plasmon. The lowest zero that is sharp, or has little loss, is the plasmon at 10.04 eV.", "For light polarised along b, the ε₂ of the transitions between bands is already over 1 at 0.3 eV, the lowest energy that is looked at, so no onset is given. A clear window, in which it stays under 1 just above the plasmon, is looked for only where the plasmon lies under 5 eV.", "At 633 nm, by axis, ε is 2.7 + 27i along a, −2.8 + 34i along b and 1.1 + 40i along c. Depending on the polarisation, it reflects 57% along a, 63% along b and 64% along c, a contrast of 7 points.", "The absorption of a small sphere of it in water has no strong, clear peak between 0.5 and 5 eV, but rises to 42 μm² per μm³ by 5 eV. The sphere's plasmon needs ε₁ near −3.5 and a small ε₂.", "From 2.79 eV to 3.78 eV, ε₁ is negative for one polarisation and positive for another, and that is the widest of several such stretches. But to count as hyperbolic it has to be larger in size than ε₂ in both, and no such range is 0.05 eV wide. Within that stretch it comes nearest at 3.60 eV, where ε is 6.1 + 20i along a, −2.4 + 16i along b and −5.1 + 17i along c."]}, "run_times": {"this_property": ["r²SCAN single point with independent-particle optics (8 atoms, 486 k-points, 143 bands, k·p interpolation between the k-points): 1.9 min on 4 vCPUs (Intel Xeon)."]}}